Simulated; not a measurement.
{"formula": "Sc2FeSnC", "space_group": "P4/mmm", "property": "plasma frequency and Fermi velocity", "method": {"name": "r²SCAN", "program": "The DFT code and BoltzTraP2 26.3.1", "known_error": "In our tests on 28 metals, its plasma frequencies missed the measured ones by 13% in the median and were mostly too high, most of all in the magnets Fe and FeSn, at 1.7 and 2.6 times the measured."}, "notes": ["BoltzTraP2 interpolated the bands from 1448 irreducible k-points. The sums over the Fermi surface are at 300 K, without spin–orbit coupling. The plasma frequency is Drude's, unscreened. All electrons are taken to have one mean free path λ, which isn't calculated. Correlations that make electrons heavier are left out.", "These are the figures of the magnetic order that is given, and can change much with that order.", "The remaining notes are on the crystal's structure and ground state.", "r²SCAN puts the magnetic metals Cr, Fe and Co too low in energy beside many of their compounds, so one that has been made can seem unstable, most of all where that element is among its competing phases.", "r²SCAN can give a metal moments that are too large, or that the real one lacks, and can choose the wrong order."], "values": {"plasma_frequency_eV": 2.76, "rms_fermi_velocity_1e5_m_per_s": 3.81, "resistivity_times_mean_free_path_1e-16_ohm_m2": 26.1, "lowest_plasma_frequency_eV": 2.59, "highest_plasma_frequency_eV": 2.83, "resistivity_times_mean_free_path_along_best_axis_1e-16_ohm_m2": 24.0, "resistivity_times_mean_free_path_along_worst_axis_1e-16_ohm_m2": 31.7}, "structure": {"cell": {"a": 4.605, "c": 3.896}, "sites": [["Sc", "2e", 0, 0.5, 0.5], ["Fe", "1a", 0, 0, 0], ["Sn", "1c", 0.5, 0.5, 0], ["C", "1b", 0, 0, 0.5]], "relaxed_in": "r²SCAN", "starting_structure": "a calculated one from the Alexandria database"}, "ground_state": {"method": "r²SCAN", "program": "dft", "energy_above_hull_meV_per_atom": 60, "magnetic_order": "antiferromagnetic"}, "notes_on_the_results": {"notes": ["The plasma frequency is 2.83 eV in the ab plane and 2.59 along c, with a root mean square of 2.76. On their own k-mesh, these sums have 0.33 states per eV and atom at the Fermi level.", "The resistivity times λ is 24.0 × 10⁻¹⁶ Ω m² in the ab plane and 31.7 along c, with a harmonic mean of 26.1."]}, "run_times": {"this_property": ["r²SCAN single point with band energies, 8 runs (10 atoms, 512 k-points, spin-polarised): from 17 s (bands at 88 k-points) to 50 s (bands at 724 k-points) on 16 vCPUs (AMD EPYC), summing to 4.1 min.", "BoltzTraP2, band interpolation and Boltzmann transport, 4 runs (10 atoms, 10 bands): from 4 s (88 irreducible k-points) to 12 s (1,448 irreducible k-points) on 4 vCPUs (AMD EPYC), summing to 25 s.", "Together these used 67 vCPU-minutes."]}}